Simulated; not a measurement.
{"series": "Knocking Al, kicked with any ligands of its own, off bare Al(110), along the normal, after a modification (1 in the cell, or 1.1 per nm²)", "what_changes": "the modifier, and with it the site", "about": "These values are gathered from the members' own records, and the series may have further members that aren't given here. A pair of members is compared in the methods that have both. The methods disagree on it if two put it in opposite orders, each by more than any stated margin, and it's otherwise too close to tell if one is within that margin. Signs are counted likewise. A percentage is null where the mean size is within the margin. Agreement between methods doesn't show that they're right.", "quantities": [{"quantity": "the least kick that takes it off, in eV", "methods_and_checks": ["Molecular dynamics in r²SCAN in VASP, on few k-points, with each threshold found to within 3%. Where surfaces are compared, each has one site, chosen for its few bonds to the host, and beside a foreign atom if any is. It needn't be the easiest site. A group's atoms all get the same velocity, and the threshold for a recoil of just one of them could be quite different. A sample was searched again in other functionals. Three thresholds in r²SCAN were checked against electron-beam damage. A threshold's largest part is the energy to free an atom, which was checked by 24 elements' cohesive energies, without zero-point or spin–orbit terms. In r²SCAN those are a mean of 0.36 eV (6%) off, and the differences between elements 0.51 eV (25%), of which 94% have the right sign. The three thresholds meet the marks that were set beforehand, but those differences miss theirs, of 20%, so a comparison between elemental solids is rough."], "members": [{"member": "added Br: AlBr from atom 56, with 7 bonds to Al", "r²SCAN": 2.69}, {"member": "added Cl: AlCl from atom 60, with 7 bonds to Al", "r²SCAN": 2.65}, {"member": "added F: AlF from atom 56, with 7 bonds to Al", "r²SCAN": 2.49}, {"member": "added O: Al from atom 56, with 7 bonds to Al and O", "r²SCAN": 5.37}]}, {"quantity": "the frozen removal energy, in eV", "methods_and_checks": ["In VASP, on few k-points. The energy to take the kicked atoms far away with every atom frozen, theirs and the slab's, as single points on the r²SCAN structure. The slab and the free atoms are each neutral, and each the lowest that a few starting spins led to. The other methods start from r²SCAN's electronic states, and only rVV10 has long-range dispersion. Nothing relaxes, so it's more than a desorption energy. It can't be measured."], "members": [{"member": "added Br: AlBr from atom 56, with 7 bonds to Al", "r²SCAN": 2.45, "r²SCAN+rVV10": 2.7, "PBEsol": 2.54, "RPBE": 1.82}, {"member": "added Cl: AlCl from atom 60, with 7 bonds to Al", "r²SCAN": 2.42, "r²SCAN+rVV10": 2.64, "PBEsol": 2.49, "RPBE": 1.8}, {"member": "added F: AlF from atom 56, with 7 bonds to Al", "r²SCAN": 2.28, "r²SCAN+rVV10": 2.46, "PBEsol": 2.33, "RPBE": 1.7}, {"member": "added O: Al from atom 56, with 7 bonds to Al and O", "r²SCAN": 4.64, "r²SCAN+rVV10": 4.83, "PBEsol": 4.81, "RPBE": 3.9}], "agreement": {"margin": 0.1, "all methods": {"on_each_member's_sign": {"agree": 4, "disagree": 0}, "on_each_pair's_order": {"agree": 4, "disagree": 0, "too_close_to_tell": 2}}, "r²SCAN+rVV10 against r²SCAN": {"on_each_member's_sign": {"agree": 4, "disagree": 0}, "on_each_pair's_order": {"agree": 5, "disagree": 0, "too_close_to_tell": 1}, "mean_difference": 0.21, "mean_absolute_difference_as_percent_of_the_mean_size": 7.1, "mean_absolute_difference_in_changes_between_members_as_percent_of_their_mean_size": 3.4}, "PBEsol against r²SCAN": {"on_each_member's_sign": {"agree": 4, "disagree": 0}, "on_each_pair's_order": {"agree": 5, "disagree": 0, "too_close_to_tell": 1}, "mean_difference": 0.095, "mean_absolute_difference_as_percent_of_the_mean_size": 3.2, "mean_absolute_difference_in_changes_between_members_as_percent_of_their_mean_size": 5.3}, "RPBE against r²SCAN": {"on_each_member's_sign": {"agree": 4, "disagree": 0}, "on_each_pair's_order": {"agree": 4, "disagree": 0, "too_close_to_tell": 2}, "mean_difference": -0.642, "mean_absolute_difference_as_percent_of_the_mean_size": 21.8, "mean_absolute_difference_in_changes_between_members_as_percent_of_their_mean_size": 6.9}}}]}